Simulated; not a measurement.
{"formula": "Ag3Cu2F7", "space_group": "I4/mmm", "property": "orbital make-up of the electronic states", "method": {"name": "r²SCAN+U (U = 3 eV on Cu), with Löwdin's projections of the states", "program": "our DFT code", "known_error": "In our tests on eleven compounds of Cr to Ni, VASP's U, which acts on other orbitals than our DFT code's, gave the d states 1 to 9 points more of the valence edge, in one made the lowest empty state another band's, and moved the d states' centre up by up to 0.4 eV and the anion's p down by up to 0.6 in the five where those were compared, while another choice of orbitals often changes a share by 10 to 60% of itself."}, "notes": ["Our DFT code projects the states on free atoms' orbitals, made orthogonal by Löwdin's method, and our own script averages over energy, so counts and shares are approximate.", "A shell's centre is the mean energy of the middle 80% of its filled states, over all its element's atoms, and its marks are the means around their 10% and 90% points. Its count includes its share of the bonds, so a formally empty shell has one too.", "What a shell has below the lowest energy that is counted, as in the 2s bands of N, O and F, is left out, so its count can be short.", "Energies are from the valence-band top, and states are counted down to −12 eV. A shell may have gaps between its marks, so its centre is a mean and needn't be a level. Weight in a distant band can pull a mark far out, and the centre too.", "The U lowers the filled states of the shell that it acts on and raises the empty ones, so these figures depend on its size.", "The shares of the highest filled and the lowest empty state are means over any states that are degenerate with them. Those within 0.3 eV can differ, since a flatter band nearby can outweigh that state.", "The remaining notes are on the crystal's structure and ground state.", "In our tests on five chlorides and bromides, the gap in r²SCAN with a U was up to 1.5 eV too narrow. We have tested no fluoride, whose gap may be several eV too narrow.", "r²SCAN+U can choose the wrong magnetic order, or give one to a crystal that really has none.", "Where Cu is beyond divalent, the gap and the moments can be false: r²SCAN with a U gave both to LaCuO₃, whose films are paramagnetic metals (Wang et al., arXiv:2504.07369, 2025)."], "caution": "Some of these results are doubtful; see the notes after them.", "structure": {"cell": {"a": 4.102, "c": 18.81}, "sites": [["Ag", "2a", 0, 0, 0], ["Ag", "4e", 0, 0, 0.1792], ["Cu", "4e", 0, 0, 0.3993], ["F", "2b", 0, 0, 0.5], ["F", "4e", 0, 0, 0.2998], ["F", "8g", 0, 0.5, 0.0959]], "relaxed_in": "r²SCAN+U (U = 3 eV on Cu)", "starting_structure": "a calculated one from the Alexandria database"}, "values": {"filled_shells": {"Ag 4d": {"electrons_per_atom": 10.0, "centre_eV": -1.01, "lower_mark_eV": -2.5, "upper_mark_eV": -0.6}, "Cu 3d": {"electrons_per_atom": 9.1, "centre_eV": -3.57, "lower_mark_eV": -6.0, "upper_mark_eV": -1.5}, "F 2p": {"electrons_per_atom": 5.7, "centre_eV": -3.84, "lower_mark_eV": -5.8, "upper_mark_eV": -1.5}}, "shares_within_0.3_eV_of_the_valence_band_top_percent": {"Cu 3d": 53, "F 2p": 45, "Ag 4d": 2, "the rest": 1}, "shares_within_0.3_eV_of_the_conduction_band_bottom_percent": {"Cu 3d": 8, "F 2p": 4, "Ag 4d": 1, "the rest": 87}, "shares_of_the_highest_filled_state_percent": {"Cu 3d": 52, "F 2p": 47, "the rest": 1}, "shares_of_the_lowest_empty_state_percent": {"Ag 4d": 1, "Cu 3d": 1, "F 2p": 1, "the rest": 98}}, "ground_state": {"method": "r²SCAN+U", "program": "our DFT code", "energy_above_hull_meV_per_atom": 51, "magnetic_order": "antiferromagnetic"}, "notes_on_the_results": {"notes": ["The rest of the states lies in shells that aren't named, such as most elements' outer s, or in no orbital, as between the atoms. At the conduction-band bottom it is so large that the named shells are a poor description. Most metals' empty p shells aren't projected on, so their neighbours' counts and shares take in part of that weight.", "The remaining notes are on the crystal's structure and ground state.", "The electrons with a U may settle in several states, and this is the lowest that a search found in this cell."]}, "run_times": {"this_property": ["Our DFT code, r²SCAN+U single point with density of states (24 atoms, 5×5×5 k-mesh, 10×10×10 k-mesh for the density of states, spin-polarised): 95 s on 16 vCPUs (AMD EPYC)."]}}